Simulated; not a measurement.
{"formula": "HfZrO4", "space_group": "P-1", "property": "a dopant's or impurity's charge states, levels and formation energy", "of": {"defect": "Er on Hf's site"}, "series": ["Guests on Hf's site in HfZrO4 (P-1)", "Er on Hf's site in different crystals"], "results": {"r²SCAN": {"method": {"name": "r²SCAN supercell at one k-point, searched from several starting structures in PBEsol, corrected for its size, and set against HSE06's band edges, with the energies of the states that are stable or nearly so from a larger supercell of 144 atoms, with the 4f electrons of Er held in the core, as many as Er³⁺ has", "program": "VASP 6.6.1 for the supercells and the alignment of the band edges, and our DFT code for the host's permittivities, gap in HSE06 and competing phases, with our own scripts for the search, the relaxations and the size correction", "known_error": "As it's run here, 23 levels of single acceptors were 0.20 eV from measured ones on average, or 48% of their mean depth, and mostly too deep. It gave no value for 1 more, which may be the harder ones. The tests of the method as it's run here weren't blind: the calculation, and our rules for which values count, were refined after results on those cases had been seen, though nothing was fitted to them. With earlier builds and no larger supercell, a blind test missed our pass mark on 15 acceptors, whose depths were 0.20 eV from measured ones on average (75% of the mean depth), and mostly too large. Any level at which the 4f shell of Er gains or loses an electron is missing, and so is any charge that needs one. Localised holes have come out as much as 0.8 eV too deep, which for Zn in Ga₂O₃ was 108% of the measured depth. Formation energies were checked only for 8 interstitial 3d metals in Si, and were 0.43 eV (16%) from measured ones on average, and mostly too low.", "formation_energies": "They are VASP's, all raised by 0.19 eV, which is our DFT code's difference from it on single points at a charge of −1, each with its own elements. That is because VASP's PAW files here are lighter."}, "values": {"host_band_gap_in_HSE06_eV": 5.38, "stable_charges": [1, 0, -1], "transition_levels": [{"charges": "+1/0", "rests_on": "the carrier's orbital in the distorted cell without it, which avoids self-interaction", "above_valence_band_eV": 0.69, "below_conduction_band_eV": 4.68}, {"charges": "0/-1", "rests_on": "the carrier's orbital in the distorted cell without it, which avoids self-interaction", "above_valence_band_eV": 0.71, "below_conduction_band_eV": 4.67, "kind": "hole localised at the defect"}], "formation_energy_with_fermi_level_at_valence_band_top_eV": {"+1": 1.21, "0": 1.91, "-1": 2.62}, "formation_energy_with_fermi_level_in_mid_gap_eV": -0.07, "growth_for_these_energies": {"favours_the_defect": "most", "chemical_potentials_from_elements_at_0_K_eV": {"Er": -8.1, "Hf": -9.21}, "in_equilibrium_with": ["O₂ gas at 1000 K and 1 bar", "solid HfO₂ from the Materials Project", "solid Er₄Hf₃O₁₂ (structure by analogy)"]}, "unpaired_electrons_outside_4f_shells": {"+1": 0, "0": 1, "-1": 0}, "capture_of_a_carrier": {"charge_before": 0, "captures": "electron", "zero_phonon_line_eV": 4.67, "relaxation_energy_eV": 1.03, "mean_phonon_energy_meV": 50, "huang_rhys_factor": 20.6, "classical_barrier_to_nonradiative_capture_eV": 3.23, "emission_peak_if_radiative_eV": 3.64, "emission_width_at_300_K_eV": 0.62}, "further_charges_may_be_stable": true}, "bader_charges": {"method": "Bader's partition of r²SCAN's density in our DFT code, on VASP's structures and spins, in units of e. They are usually much smaller than formal charges.", "by_the_cell's_charge": {"+1": {"guest": 2.19, "atom_that_it_replaces": 2.73, "nearest_neighbours": [{"element": "O", "count": 7, "mean_charge": -1.19, "in_the_perfect_crystal": -1.36}]}, "−1": {"guest": 2.2, "atom_that_it_replaces": 2.73, "nearest_neighbours": [{"element": "O", "count": 7, "mean_charge": -1.36, "in_the_perfect_crystal": -1.36}]}}}, "second_code": {"method": "Our DFT code repeated the stable states in r²SCAN as single points on VASP's structures and spins, with its own PAW files and its own energies of the elements. It then searched each for a lower electronic state, with the spin free and the atoms held. The structures, the band edges, any change in a larger supercell and any hydrogen-like estimate are taken from the first calculation, so those aren't checked. For a localised carrier only the closed shell at its structure was repeated, since its energy is taken from that.", "levels_above_valence_band": {"(+1/0)": {"VASP_eV": 0.69, "dft_eV": 0.76, "difference_as_percent_of_the_gap": 1.2}, "(0/−1)": {"VASP_eV": 0.71, "dft_eV": 0.72, "difference_as_percent_of_the_gap": 0.2}}, "formation_energy_from_the_elements_in_mid_gap": {"VASP_eV": 0.85, "dft_eV": 1.04, "difference_as_percent": 21.9}, "search_by_charge": {"+1": "It found no state more than 0.05 eV lower.", "−1": "It found no state more than 0.05 eV lower."}}}, "HSE06": {"method": {"name": "HSE06 supercell at one k-point, with the atoms relaxed from where r²SCAN left them after a search in PBEsol, and corrected for its size, with r²SCAN's changes of energy in a larger supercell of 144 atoms, with the 4f electrons of Er held in the core, as many as Er³⁺ has", "program": "Our DFT code, after the semilocal runs in VASP 6.6.1, with our own scripts for the search, the relaxations and the size correction", "known_error": "As it's run here, 22 levels of single acceptors were 0.12 eV from measured ones on average, or 29% of their mean depth. It gave no value for 2 more, which may be the harder ones. The tests of the method as it's run here weren't blind: the calculation, and our rules for which values count, were refined after results on those cases had been seen, though nothing was fitted to them. Any level at which the 4f shell of Er gains or loses an electron is missing, and so is any charge that needs one. It usually binds a localised hole less deeply than the study in r²SCAN does."}, "values": {"host_band_gap_eV": 5.45, "stable_charges": [1, -1], "transition_levels": [{"charges": "+1/-1", "above_valence_band_eV": 0.85, "below_conduction_band_eV": 4.6}], "further_charges_may_be_stable": true}}, "DD-RSH-CAM": {"method": {"name": "DD-RSH-CAM supercell at one k-point, with the atoms relaxed from where r²SCAN left them after a search in PBEsol, and corrected for its size, with r²SCAN's changes of energy in a larger supercell of 144 atoms, with the 4f electrons of Er held in the core, as many as Er³⁺ has", "program": "Our DFT code, after the semilocal runs in VASP 6.6.1, with our own scripts for the search, the relaxations and the size correction", "known_error": "As it's run here, 20 levels of single acceptors were 0.53 eV from measured ones on average, or 122% of their mean depth, and mostly too deep. We count that as a miss. It gave no value for 4 more, which may be the harder ones. The tests of the method as it's run here weren't blind: the calculation, and our rules for which values count, were refined after results on those cases had been seen, though nothing was fitted to them. Any level at which the 4f shell of Er gains or loses an electron is missing, and so is any charge that needs one. Localised holes have come out over 1 eV too deep, which for Li in MgO is over 150% of the measured depth."}, "values": {"host_band_gap_eV": 6.53, "stable_charges": [1, -1], "transition_levels": [{"charges": "+1/-1", "above_valence_band_eV": 1.55, "below_conduction_band_eV": 4.98}], "further_charges_may_be_stable": true}}}, "formation_energy_from_the_elements_in_mid_gap": {"about": "The guest comes from its element at 0 K, and any atom that it replaces returns to its own, so no compound limits their chemical potentials. The Fermi level is in the middle of HSE06's gap, and each method has its own lowest charge there. The elements have r²SCAN's structures and magnetic orders in each method, but for weak moments and moves worth under 0.05 eV, and any change that r²SCAN found in a larger supercell is added in each. Unless it's noted otherwise, the r²SCAN and rev-vdW-DF2 values are VASP's, shifted by our DFT code's difference from it on single points in r²SCAN. The HSE06 value comes from the same code and supercells as its levels, with no dispersion forces. The rev-vdW-DF2 value comes from single points in VASP on r²SCAN's structures and spins, at each charge within 0.5 eV of the lowest in r²SCAN. HSE06's and rev-vdW-DF2's formation energies haven't been checked against measurements. HSE06's value rests on elemental Hf, and a hybrid is poorly suited to a metal with partly filled d bands. The 4f electrons of Er are held in the core, in the metal too, which may move all these values alike by some tenths of an eV.", "r²SCAN": {"program": "VASP, shifted towards our DFT code", "charge": -1, "energy_eV": 1.04}, "HSE06": {"program": "our DFT code", "charge": -1, "energy_eV": 1.09, "by_charge_with_fermi_level_at_valence_band_top_eV": {"+1": 2.12, "−1": 3.82}}, "rev-vdW-DF2": {"program": "VASP, shifted towards our DFT code", "charge": -1, "energy_eV": 0.94}, "agreement": {"on_the_sign": "they agree", "spread_eV": 0.15, "spread_as_percent_of_the_mean_size": 15}}, "explaining_quantities": {"about": "These are for the first supercell, and the charges that came out stable, except those whose energy is only an estimate. Each functional relaxes from the last one's structure, and stops once it's predicted to gain under 8 meV more (16 in r²SCAN, after its first step), so distances may be a few hundredths of an Å off its own minimum, or still the last one's. One k-point can split bonds that should be equal, by as much as 6% for a soft centre in a narrow gap, and so a splitting of that size doesn't show a real distortion. A guest's move off its site may be false too. Orbitals are Kohn–Sham ones at the supercell's one k-point, which misses the band edges, and count from that functional's own valence-band top with no correction for the cell's charge, so they aren't transition levels. The nearest atoms needn't all be bonded.", "host_band_edges_on_r²SCAN's_structure_with_the_mean_potentials_aligned": {"r²SCAN": {"valence_band_top_eV": 0.0, "conduction_band_bottom_eV": 4.29}, "HSE06": {"valence_band_top_eV": -0.7, "conduction_band_bottom_eV": 4.68}}, "host_static_permittivity_in_r²SCAN_principal_values": [15.5, 19.6, 21.4], "r²SCAN": {"moments_and_shares": "within VASP's atomic spheres", "nearest_atoms_of_the_replaced_atom_Å": {"O": [2.04, 2.05, 2.13, 2.14, 2.15, 2.23, 2.25]}, "by_charge": {"+1": {"no_atom_moved_in_this_functional": true, "nearest_atoms_Å": {"O": [2.16, 2.16, 2.2, 2.27, 2.28, 2.29, 2.3]}, "guest_off_its_site_Å": 0.17, "largest_move_of_a_host_atom_Å": 1.34, "the_cell's_moment_μB": 0, "highest_filled_orbital": {"eV": -0.09, "percent_on_the_guest": 0}, "lowest_empty_orbital": {"eV": 3.52, "percent_on_the_guest": 1}}, "0": {"nearest_atoms_Å": {"O": [2.15, 2.16, 2.2, 2.28, 2.29, 2.32, 2.36]}, "guest_off_its_site_Å": 0.06, "largest_move_of_a_host_atom_Å": 0.16, "percent_of_the_trapped_carrier_on_the_guest": 1}, "-1": {"no_atom_moved_in_this_functional": true, "nearest_atoms_Å": {"O": [2.15, 2.15, 2.22, 2.26, 2.27, 2.31, 2.34]}, "guest_off_its_site_Å": 0.03, "largest_move_of_a_host_atom_Å": 0.13, "the_cell's_moment_μB": 0, "highest_filled_orbital": {"eV": -0.02, "percent_on_the_guest": 0}, "lowest_empty_orbital": {"eV": 4.53, "percent_on_the_guest": 0}}}}, "HSE06": {"moments_and_shares": "Hirshfeld's and Voronoi's, in our DFT code", "nearest_atoms_of_the_replaced_atom_Å": {"O": [2.05, 2.06, 2.14, 2.14, 2.16, 2.24, 2.25]}, "by_charge": {"+1": {"nearest_atoms_Å": {"O": [2.22, 2.27, 2.28, 2.31, 2.31]}, "guest_off_its_site_Å": 0.17, "largest_move_of_a_host_atom_Å": 1.34, "the_cell's_moment_μB": 0, "highest_filled_orbital": {"eV": -0.09, "percent_on_the_guest": 0}, "lowest_empty_orbital": {"eV": 5.21, "percent_on_the_guest": 1}}, "-1": {"nearest_atoms_Å": {"O": [2.24, 2.28, 2.29, 2.33, 2.35]}, "guest_off_its_site_Å": 0.03, "largest_move_of_a_host_atom_Å": 0.14, "the_cell's_moment_μB": 0, "highest_filled_orbital": {"eV": -0.03, "percent_on_the_guest": 0}, "lowest_empty_orbital": {"eV": 5.71, "percent_on_the_guest": 0}}}}, "DD-RSH-CAM": {"moments_and_shares": "Hirshfeld's and Voronoi's, in our DFT code", "nearest_atoms_of_the_replaced_atom_Å": {"O": [2.05, 2.06, 2.13, 2.14, 2.15, 2.26, 2.26]}, "by_charge": {"+1": {"nearest_atoms_Å": {"O": [2.18, 2.23, 2.26, 2.29, 2.3, 2.31]}, "guest_off_its_site_Å": 0.18, "largest_move_of_a_host_atom_Å": 1.34, "the_cell's_moment_μB": 0, "highest_filled_orbital": {"eV": -0.09, "percent_on_the_guest": 0}, "lowest_empty_orbital": {"eV": 6.29, "percent_on_the_guest": 2}}, "-1": {"nearest_atoms_Å": {"O": [2.18, 2.18, 2.25, 2.28, 2.29, 2.34, 2.36]}, "guest_off_its_site_Å": 0.04, "largest_move_of_a_host_atom_Å": 0.15, "the_cell's_moment_μB": 0, "highest_filled_orbital": {"eV": -0.04, "percent_on_the_guest": 0}, "lowest_empty_orbital": {"eV": 6.79, "percent_on_the_guest": 0}}}}}, "structure": {"host": {"relaxed_in": "r²SCAN", "relaxed_by": "our DFT code", "cell": {"a": 5.133, "b": 5.204, "c": 5.312, "alpha": 89.89, "beta": 80.57, "gamma": 89.85}, "sites": [["Hf", "2i", 0.2229, 0.4587, 0.2084], ["Zr", "2i", 0.2246, 0.0427, 0.7095], ["O", "2i", 0.0505, 0.7554, 0.9784], ["O", "2i", 0.052, 0.7403, 0.4782], ["O", "2i", 0.4289, 0.167, 0.3435], ["O", "2i", 0.4318, 0.3345, 0.8447]], "starting_structure": "an ordered model of a disordered alloy, made by putting other elements into a structure from the Materials Project or the Crystallography Open Database and relaxing it with the learned potential PET-OMat"}, "defect_in_r²SCAN": {"supercell_vectors_Å": [[-6.006, 5.199, -5.218], [-6.042, -5.209, -5.214], [-3.35, 0.023, 10.493]], "the_16_nearest_atoms_from_the_guest_by_charge_Å": {"+1": [["O", 1.95, 0.87, -0.29], ["O", -0.65, 1.41, 1.5], ["O", -1.1, 1.43, -1.26], ["O", -0.92, -1.23, 1.68], ["O", 1.07, -1.91, -0.61], ["O", -1.58, -1.27, -1.06], ["O", 1.03, -0.99, -1.8], ["Zr", -2.18, 2.47, 0.43], ["Hf", -2.65, 0.29, -2.23], ["Hf", 2.7, 0.33, -2.18], ["Zr", -2.13, -2.76, 0.41], ["Hf", -1.68, 0.3, 3.08], ["Zr", -0.43, -2.41, -2.56], ["O", -3.39, 0.98, -0.34], ["O", 1.34, 1.67, -2.89], ["Zr", 0.43, -2.4, 2.77]], "0": [["O", 1.18, -1.67, 0.66], ["O", 1.85, 1.05, -0.4], ["O", -0.69, 1.49, 1.46], ["O", -1.59, -1.21, -1.1], ["O", -1.14, 1.53, -1.27], ["O", -1.18, -1.11, 1.66], ["O", 0.84, -0.74, -2.07], ["Zr", -2.23, 2.55, 0.4], ["Zr", 0.44, -2.22, 2.57], ["Hf", 2.6, 0.43, -2.24], ["Zr", -2.22, -2.64, 0.39], ["Hf", -2.67, 0.37, -2.21], ["Hf", -1.76, 0.39, 3.03], ["O", -3.41, 1.01, -0.29], ["Zr", -0.53, -2.28, -2.69], ["O", 1.28, 1.82, -2.93]], "-1": [["O", 1.19, -1.63, 0.73], ["O", 1.83, 1.07, -0.34], ["O", -0.68, 1.51, 1.48], ["O", 0.79, -0.7, -2.0], ["O", -1.64, -1.19, -1.04], ["O", -1.15, 1.57, -1.24], ["O", -1.18, -1.1, 1.7], ["Hf", 2.49, 0.4, -2.21], ["Zr", -2.22, 2.57, 0.44], ["Zr", 0.46, -2.2, 2.61], ["Zr", -0.44, -2.19, -2.62], ["Hf", -2.65, 0.38, -2.17], ["Zr", -2.21, -2.63, 0.43], ["Hf", -1.77, 0.41, 3.06], ["O", -3.4, 1.03, -0.26], ["O", 1.3, 1.91, -2.91]]}}}, "notes": {"on all the methods": ["Charges from +1 to −1 were calculated, in a supercell of 72 atoms whose images lie 9.5 Å apart. There, at one mean-value k-point, away from Γ, VASP relaxed 61 defect structures with PBEsol, and then, with r²SCAN, the best at each charge that the defect held. A relaxation stops, often at its first step in the second functional, once it is predicted to gain under 4 meV more in the first or 8 meV in the second (16 after its first step), and that gain is counted. One that runs out of steps may have up to 50 meV left. The size correction (after Kumagai and Oba) uses a static permittivity of 16 to 21 by axis. Of the structures in PBEsol, 16 began from random distortions, at charges of +1 and −1, and nine of these came to no usable end. Where PBEsol left other forms near the best there, the lowest few were relaxed in r²SCAN too. Last, at +1, 16 in PBEsol began with two of the host's O atoms joined. That stage found no clearly lower state that is counted.", "The 4f electrons of Er are held in the core, so any band edge, level or trapping that they would bring is left out.", "The search didn't go past a charge of +1, at which two O are bonded to each other. Such a state can often take a further hole, so a higher charge may be stable.", "This Er has no valence electron left to give once the defect's charge is −1, so at +1 the further holes are on the host's atoms.", "Only the nearest neighbours are listed, so longer bonds may be left out.", "Every value leaves out spin–orbit coupling, which in r²SCAN hardly changes the host's gap.", "The host was relaxed with its symmetry kept. On a coarser k-mesh that both codes took, VASP's gap with the supercell's PAW files differs from our DFT code's in HSE06 by −0.027 eV (−0.5%), and in DD-RSH-CAM by −0.047 eV (−0.7%). The conduction-band bottom is set by our DFT code's gap, so depths below it from VASP's cells would change by as much against VASP's own.", "DD-RSH-CAM's share of exact exchange comes from the electronic permittivity in r²SCAN, and wasn't made self-consistent. Fitted to the screening in the random-phase approximation on r²SCAN's bands, its inverse range is 1.49 Å⁻¹.", "The search can still miss a lower structure. In 91 settled defects of a random sample, twelve further random starting structures at each charge that they held lowered the least energy at some Fermi level by over 0.1 eV in 11, in r²SCAN's first supercell. The median of those falls was 0.4 eV (17% of the gap), and the largest 1.9 eV. Counting unstable charges too, 27 of 424 states fell by over 0.1 eV. This record's values include no such further random structures.", "To scale any error here, 0.1 eV is 1.9% of this crystal's gap in HSE06. The tests and other runs of ours that the methods' notes cite mostly used earlier builds of the programs."], "on r²SCAN": ["Aligned by the mean electrostatic potential, HSE06's valence-band top lies 0.70 eV below r²SCAN's, and its conduction-band bottom 0.39 eV above r²SCAN's, whose gap is 4.29 eV with the supercell's settings. Unless it is said below, a deep level stays put while those edges move, so its depth changes by that edge's shift.", "With r²SCAN, VASP also relaxed the states that are stable or nearly so in a larger supercell, of 144 atoms whose images lie 12.4 Å apart, and corrected them likewise. That changed their energies by +0.08 eV at +1, −0.02 eV at 0 with the hole trapped and −0.01 eV at −1. The results include those changes, while the structures and the relaxation that follows a capture are the first cell's. Any other charge takes the change of the nearest one that was repeated without a trapped carrier. Counting from the valence-band top, the first cell alone gave (+1/−1) at 0.75 eV. A still larger cell might move (+1/0) by up to as much again, either way.", "At the level (0/−1) the hole is localised on a single O (one with 1 Er, 1 Hf and 1 Zr neighbours). Its energy is taken from the orbital that it empties, in the distorted cell with that orbital filled, since r²SCAN would spread it out, and moves with the valence-band top from r²SCAN to HSE06.", "At a charge of −1, it has 7 O at 2.15 to 2.34 Å, where Hf had 7 O at 2.04 to 2.25 Å. At a charge of +1, it has 7 O at 2.16 to 2.30 Å, where Hf had 7 O at 2.04 to 2.25 Å, and one O atom has moved 1.3 Å off its site, and two O have formed a bond of 1.51 Å. At a charge of 0 the defect has the localised hole. 64% of its orbital is on one O, with 17% in all on two more O nearby. The first O's bond to Zr, of 2.02 Å, lengthens by 0.14 Å, its bond to Hf, of 2.03 Å, lengthens by 0.09 Å, and its bond to Er, of 2.26 Å, lengthens by 0.09 Å.", "At a charge of 0 the defect can capture an electron from the conduction-band bottom, which frees 4.67 eV. The atoms then move, by 2.6 amu^½ Å in mass-weighted distance, and give 1.03 eV to phonons, so the emission peaks at 3.64 eV. Of that relaxation, 0.30 eV is the correction for the cell's size, mostly for the ions' polarisation beyond it. The motion and its forces are only those within the cell. By the forces that set off that motion, the phonons' mean energy is 50 meV, and so the Huang–Rhys factor is 21. That makes the band 0.53 eV wide at half its height in the cold, and 0.62 eV at 300 K. The two states' parabolas cross 3.2 eV up, which is the classical barrier to capture without light. Any error in HSE06's gap passes into these energies. Stiff modes rule the phonons' mean energy, so the Huang–Rhys factor is a lower bound. This isn't the light of a transition within Er's own d or f shells, which wasn't calculated. The electron is taken from its band's edge, though by this method it first traps itself in this crystal, by 0.17 eV, which would lower the zero-phonon line by as much. In our tests of an earlier version of this method in GaN, emission peaks were 0.15 to 0.9 eV too low, or 4 to 26% of its gap.", "By this method a hole also traps itself in the perfect crystal, by 0.35 eV, so no more than the rest of its depth binds it to the defect.", "O₂ is taken as no richer than at 1000 K and 1 bar, and all else is at 0 K. With the Fermi level less than 2.76 eV below the conduction-band bottom its energy is below zero, so it would form until it had pushed the Fermi level back.", "The charge 0 is stable by only 0.01 eV, which is within this method's error, so it may not be stable at all. HSE06 often makes so wide a gap too narrow, by a few tenths of an eV or, in the widest, by over 2 eV, so levels may lie further from one edge or both than is given, and one just inside the true gap may be missed. The edges' error also passes into the formation energies of charged states, and of those with a shallow or localised carrier.", "The chemical potentials rest on energies at 0 K in r²SCAN, by our DFT code, of the elements, the host and any competing phases, each relaxed within its symmetry and searched for lower magnetic states in small cells. Those phases were picked from lists of known and predicted crystals by earlier calculations and learned potentials' estimates, so one may have been missed. Unmeasured cells that seem to be only the host with a little of the guest weren't counted.", "The potentials depend on a compound of which our lists have no measured structure. If it isn't really so stable, the defect would usually cost less.", "In our DFT code's runs too the 4f electrons of Er were held in the core, which can put a potential that is counted from the metal some tenths of an eV off.", "Between the charges +1 and −1 this Er's Bader charge changes by only 0.01 e, so the carriers that make that difference probably lie mostly on the host's atoms."], "on HSE06": ["Our DFT code then relaxed the perfect cell and three of the defect's structures in HSE06, on the same lattice. The perfect cell's atoms moved by up to 0.02 Å, which gained 0.10 eV, and the defect's structures were given the same moves beforehand. The valence-band top and the gap of 5.45 eV are HSE06's by our DFT code for the crystal's own cell, whose atoms were relaxed likewise, but on a k-mesh and with its symmetry kept. That widened the gap by 0.07 eV.", "At each structure's end our DFT code searched for a lower electronic state, with the net spin free. The atoms were held in that search, so it can miss a state that is lower only once they have moved. For the states that count it found none more than 0.03 eV lower.", "With r²SCAN, VASP also relaxed the states that are stable or nearly so in a larger supercell, of 144 atoms whose images lie 12.4 Å apart, and corrected them likewise. That changed their energies by +0.08 eV at +1, −0.02 eV at 0 and −0.01 eV at −1. HSE06 wasn't run in that cell, and its energies at those charges are given the same changes. A still larger cell might move a level by up to as much again, either way. Any other charge takes the change of the nearest one that was repeated without a trapped carrier. Where its own hole is spread and not trapped, that state takes the change of the one without it.", "As the Fermi level rises through the gap, the defect's charge goes from +1 to −1. (+1/−1) lies 0.85 eV above the valence-band top and 4.60 eV below the conduction-band bottom. It takes more than one electron at once (negative U), and there the charge 0 lies 0.34 eV higher.", "Counting from the valence-band top, the study from r²SCAN's energies, in HSE06's gap of 5.38 eV on r²SCAN's structure, has (+1/0) at 0.70 eV; (0/−1) at 0.71 eV. That study's energy at a charge of 0 isn't plain r²SCAN's, whose self-interaction tends to spread a carrier. The trapped hole's energy is taken from its orbital, as calculated in the same structure without that carrier.", "The defect's own relaxation in HSE06 gained 0.06 eV at +1, 0.02 eV at 0 and 0.01 eV at −1. With self-interaction taken out, the study in r²SCAN traps a hole 0.71 eV from the valence-band top, at a charge of 0. Methods can differ by half an eV or more on such a carrier, even on one structure.", "The following capture's numbers are only for information, and aren't settled, since one of its two states isn't counted as stable. At a charge of 0 the defect can capture an electron from the conduction-band bottom, which frees 4.94 eV. The atoms then move, by 3.0 amu^½ Å in mass-weighted distance, and give 1.23 eV to phonons, so the emission peaks at 3.70 eV. Of that relaxation, 0.30 eV is the correction for the cell's size, mostly for the ions' polarisation beyond it. The motion and its forces are only those within the cell. By the forces that set off that motion, the phonons' mean energy is 49 meV, and so the Huang–Rhys factor is 25. That makes the band 0.58 eV wide at half its height in the cold, and 0.67 eV at 300 K. The two states' parabolas cross 2.8 eV up, which is the classical barrier to capture without light. Any error in HSE06's gap passes into these energies. This capture is at the level (0/−1), 0.51 eV above the valence-band top and 4.94 eV below the conduction-band bottom. That isn't among the levels above, since the state at a charge of 0 misses being stable by 0.34 eV where it comes nearest. In that state, with one unpaired electron and 75% of the atoms' spin on one O, it has 7 O at 2.16 to 2.38 Å, where Hf had 7 O at 2.05 to 2.25 Å.", "HSE06 often makes so wide a gap too narrow, by a few tenths of an eV or, in the widest, by over 2 eV, so levels may lie further from one edge or both than is given, and one just inside the true gap may be missed."], "on DD-RSH-CAM": ["Our DFT code then relaxed the perfect cell and three of the defect's structures in DD-RSH-CAM, on the same lattice. The perfect cell's atoms moved by up to 0.06 Å, which gained 0.20 eV, and the defect's structures were given the same moves beforehand. The valence-band top and the gap of 6.53 eV are DD-RSH-CAM's by our DFT code for the crystal's own cell, whose atoms were relaxed likewise, but on a k-mesh and with its symmetry kept. That widened the gap by 0.14 eV. DD-RSH-CAM's share of exact exchange falls from 100% at short range to 21% at long range, which is the inverse of the crystal's electronic permittivity, and is half way between at 0.3 Å. Where a band edge is made of d levels whose shell isn't full, DD-RSH-CAM's gap can be far too wide: by 1 to 3 eV in the monoxides from MnO to NiO (Liu et al., 2020, J. Phys.: Condens. Matter 32, 015502). In our tests it is 0.7 eV too wide in TiO₂, whose shell is empty, and in LiCoO₂, whose cobalt has no moment, it is 6.5 eV where HSE06 gives 4.2.", "At each structure's end our DFT code searched for a lower electronic state, with the net spin free. The atoms were held in that search, so it can miss a state that is lower only once they have moved. For the states that count it found none more than 0.03 eV lower.", "With r²SCAN, VASP also relaxed the states that are stable or nearly so in a larger supercell, of 144 atoms whose images lie 12.4 Å apart, and corrected them likewise. That changed their energies by +0.08 eV at +1, −0.02 eV at 0 and −0.01 eV at −1. DD-RSH-CAM wasn't run in that cell, and its energies at those charges are given the same changes. A still larger cell might move a level by up to as much again, either way. Any other charge takes the change of the nearest one that was repeated without a trapped carrier. Where its own hole is spread and not trapped, that state takes the change of the one without it.", "As the Fermi level rises through the gap, the defect's charge goes from +1 to −1. (+1/−1) lies 1.55 eV above the valence-band top and 4.98 eV below the conduction-band bottom. It takes more than one electron at once (negative U), and there the charge 0 lies 0.16 eV higher.", "Counting from the valence-band top, the study from r²SCAN's energies, in HSE06's gap of 5.4 eV, has (+1/0) at 0.70 eV; (0/−1) at 0.71 eV. That puts (+1/0) 4.68 eV and (0/−1) 4.67 eV below HSE06's conduction-band bottom. That study's energy at a charge of 0 isn't plain r²SCAN's, whose self-interaction tends to spread a carrier. The trapped hole's energy is taken from its orbital, as calculated in the same structure without that carrier.", "At a charge of −1, it has 7 O at 2.18 to 2.36 Å, where Hf had 7 O at 2.05 to 2.26 Å.", "The defect's own relaxation in DD-RSH-CAM gained 0.07 eV at +1, 0.07 eV at 0 and 0.01 eV at −1. With self-interaction taken out, the study in r²SCAN traps a hole 0.71 eV from the valence-band top, at a charge of 0. Methods can differ by half an eV or more on such a carrier, even on one structure.", "The following capture's numbers are only for information, and aren't settled, since one of its two states isn't counted as stable. At a charge of 0 the defect can capture an electron from the conduction-band bottom, which frees 5.14 eV. The atoms then move, by 3.4 amu^½ Å in mass-weighted distance, and give 1.42 eV to phonons, so the emission peaks at 3.71 eV. Of that relaxation, 0.32 eV is the correction for the cell's size, mostly for the ions' polarisation beyond it. The motion and its forces are only those within the cell. By the forces that set off that motion, the phonons' mean energy is 48 meV, and so the Huang–Rhys factor is 30. That makes the band 0.61 eV wide at half its height in the cold, and 0.72 eV at 300 K. The two states' parabolas cross 2.4 eV up, which is the classical barrier to capture without light. Any error in DD-RSH-CAM's gap passes into these energies. This capture is at the level (0/−1), 1.39 eV above the valence-band top and 5.14 eV below the conduction-band bottom. That isn't among the levels above, since the state at a charge of 0 misses being stable by 0.16 eV where it comes nearest. In that state, with one unpaired electron and 83% of the atoms' spin on one O, it has 7 O at 2.16 to 2.38 Å, where Hf had 7 O at 2.05 to 2.26 Å."]}, "run_times": ["HSE06 single point, with a search for lower states, in our DFT code (72 atoms): 518 s on 8 vCPUs (AMD EPYC).", "HSE06 relaxation, with a search for lower states, in our DFT code (72 atoms): 307 s on 8 vCPUs (AMD EPYC).", "HSE06 band edges of the host in our DFT code (12 atoms): 26 s on 16 vCPUs (AMD EPYC).", "HSE06 relaxation of the host's own cell in our DFT code (12 atoms): 180 s on 8 vCPUs (Intel Xeon).", "HSE06 band edges of the host in our DFT code (12 atoms): 40 s on 8 vCPUs (AMD EPYC).", "HSE06 relaxation, with a search for lower states, in our DFT code, 3 runs (72 atoms): 18 to 37 s each on one H200.", "DD-RSH-CAM single point, with a search for lower states, in our DFT code (72 atoms): 738 s on 8 vCPUs (AMD EPYC).", "DD-RSH-CAM relaxation, with a search for lower states, in our DFT code (72 atoms): 609 s on 8 vCPUs (AMD EPYC).", "DD-RSH-CAM band edges of the host in our DFT code (12 atoms): 32 s on 16 vCPUs (AMD EPYC).", "DD-RSH-CAM relaxation of the host's own cell in our DFT code (12 atoms): 278 s on 8 vCPUs (Intel Xeon).", "DD-RSH-CAM band edges of the host in our DFT code (12 atoms): 132 s on 8 vCPUs (AMD EPYC).", "DD-RSH-CAM relaxation, with a search for lower states, in our DFT code, 3 runs (72 atoms): 40 to 51 s each on one H200.", "HSE06 single point, with a search for lower states, in our DFT code (72 atoms): 16 s on one H200.", "DD-RSH-CAM single point, with a search for lower states, in our DFT code (72 atoms): 16 s on one H200.", "HSE06 single point of a reference in our DFT code, 2 runs (2 atoms): 30 to 61 s each on 8 vCPUs (AMD EPYC).", "r²SCAN single point, with a search for lower states, in our DFT code, 4 runs (72 atoms): 38 to 73 s each on 8 vCPUs (AMD EPYC).", "r²SCAN single point of a reference in our DFT code, 2 runs (2 atoms): 5 to 7 s each on 8 vCPUs (AMD EPYC)."]}